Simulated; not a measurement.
{"formula": "Sc7Pd2Te2", "space_group": "Imm2", "property": "plasma frequency and Fermi velocity", "method": {"name": "r²SCAN", "program": "The DFT code and BoltzTraP2 26.3.1", "known_error": "In our tests on 28 metals, its plasma frequencies missed the measured ones by 13% in the median and were mostly too high, most of all in the magnets Fe and FeSn, at 1.7 and 2.6 times the measured."}, "notes": ["BoltzTraP2 interpolated the bands from 998 irreducible k-points. The sums over the Fermi surface are at 300 K, without spin–orbit coupling. The plasma frequency is Drude's, unscreened. All electrons are taken to have one mean free path λ, which isn't calculated. Correlations that make electrons heavier are left out.", "These are the figures of the magnetic order that is given, and can change much with that order."], "caution": "The crystal's structure or ground state is in some doubt; see the notes after the results.", "structure": {"cell": {"a": 3.77, "b": 14.527, "c": 9.049}, "sites": [["Sc", "2a", 0, 0, 0], ["Sc", "4d", 0, 0.1293, 0.4123], ["Sc", "4d", 0, 0.3161, 0.6253], ["Sc", "4d", 0, 0.3566, 0.2659], ["Pd", "4d", 0, 0.2366, 0.9347], ["Te", "2a", 0, 0, 0.6622], ["Te", "2b", 0, 0.5, 0.7608]], "relaxed_in": "r²SCAN", "starting_structure": "a calculated one, made by putting other elements into a structure from the Materials Project or the Crystallography Open Database and relaxing it with the learned potential PET-OMat"}, "values": {"plasma_frequency_eV": 2.01, "rms_fermi_velocity_1e5_m_per_s": 2.04, "resistivity_times_mean_free_path_1e-16_ohm_m2": 27.3, "lowest_plasma_frequency_eV": 0.83, "highest_plasma_frequency_eV": 3.2, "resistivity_times_mean_free_path_along_best_axis_1e-16_ohm_m2": 11.3, "resistivity_times_mean_free_path_along_worst_axis_1e-16_ohm_m2": 139, "spin_polarisation_of_current_percent": 15}, "ground_state": {"method": "r²SCAN", "program": "dft", "energy_above_hull_meV_per_atom": 10, "magnetic_order": "ferromagnetic", "kind_of_order_is_decided_in_this_method": false}, "notes_on_the_results": {"notes": ["The plasma frequency is 3.20 eV along a, 1.10 along c and 0.83 along b, with a root mean square of 2.01.", "The resistivity times λ is 11.3 × 10⁻¹⁶ Ω m² along a, 69.0 along c and 139 along b, with a harmonic mean of 27.3.", "The mean plasma frequency is 1.53 eV for the majority spin and 1.31 eV for the minority spin, which add in squares. In these sums the two spins have 0.43 and 0.41 states per eV and atom, with root-mean-square velocities of 2.16 and 1.90 × 10⁵ m/s. With one relaxation time, the current's spin polarisation is 15%, in favour of the majority spin.", "The remaining notes are on the crystal's structure and ground state.", "The magnetic order is undecided, since the lowest states are too close to rank with confidence. DFT often gives a metal weak moments that the real one lacks, so this one's may not be real."]}, "run_times": {"this_property": ["r²SCAN single point with band energies, 8 runs (11 atoms, 432 k-points, spin-polarised): from 81 s (bands at 60 k-points) to 2.5 min (bands at 499 k-points) on 16 vCPUs (AMD EPYC), summing to 16 min.", "BoltzTraP2, band interpolation and Boltzmann transport, 4 runs (11 atoms, 18 bands): from 7 s (60 irreducible k-points) to 14 s (998 irreducible k-points) on 4 vCPUs (AMD EPYC), summing to 40 s.", "Together these used 4.4 vCPU-hours."]}}